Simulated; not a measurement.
{"formula": "GaO", "space_group": "Immm", "property": "effective masses", "method": {"name": "r²SCAN without spin–orbit coupling or phonons, as the bare bands' conductivity masses, averaged over each edge's carriers at 300 K", "program": "The DFT code and BoltzTraP2 26.3.1", "known_error": "In our tests against HSE06 with spin–orbit coupling, r²SCAN's mean masses were 8% off for the electrons of 12 semiconductors and 13% off for the holes of nine, which were mostly too light."}, "notes": ["A carrier's mass is the harmonic mean over directions.", "The distance to the next band is the least at one k-point, among the states within 0.1 eV of the edge.", "Coordinates of k are in the reciprocal axes of the conventional cell.", "The remaining notes are on the crystal's structure and ground state.", "The crystal lies 73 meV per atom above another structure of this formula, one from our own calculations in space group Pbca.", "The gap in r²SCAN is typically 20 to 30% too narrow, by our tests."], "structure": {"cell": {"a": 3.29, "b": 3.954, "c": 8.229}, "sites": [["Ga", "4i", 0, 0, 0.1472], ["O", "4j", 0.5, 0, 0.2734]], "relaxed_in": "r²SCAN", "starting_structure": "a calculated one from the Alexandria database"}, "values": {"electron_mass_mₑ": 0.31, "electron_masses_by_direction_mₑ": {"along c": 0.24, "along b": 0.34, "along a": 0.36}, "electron_density_of_states_mass_mₑ": 0.3, "effective_density_of_conduction_states_at_300_K_per_cm3": 4.2e+18, "conduction_bottom_at": "zone-boundary point k = (0, 0, 1)", "distance_to_the_next_conduction_band_eV": 2.33, "hole_mass_mₑ": 0.57, "hole_masses_by_direction_mₑ": {"along c": 0.22, "along b": 1.5, "along a": 8.3}, "hole_density_of_states_mass_mₑ": 2.1, "effective_density_of_valence_states_at_300_K_per_cm3": 7.6e+19, "valence_top_at": "near k = (0.13, 0, 1)", "distance_to_the_next_valence_band_eV": 2.0}, "ground_state": {"method": "r²SCAN", "program": "dft", "energy_above_hull_meV_per_atom": 73, "magnetic_order": "none"}, "notes_on_the_results": {"notes": ["The valence band comes within 0.02 eV of its top at the zone-boundary point k = (0, 0, 1) too."]}, "run_times": {"this_property": ["r²SCAN single point with band energies, 5 runs (4 atoms, 160 k-points): from 6 s (bands at 162 k-points) to 10 s (bands at 320 k-points) on 4 vCPUs (AMD EPYC), summing to 40 s.", "BoltzTraP2, band interpolation and Boltzmann transport (4 atoms, 2 bands, 583 irreducible k-points): 9 s on 4 vCPUs (Intel Xeon).", "Together these used 3.3 vCPU-minutes."]}}